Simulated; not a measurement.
{"formula": "CsAu3Se2", "space_group": "P-3m1", "property": "large polarons", "method": {"name": "r²SCAN+rVV10, by Fröhlich's model and Feynman's solution of it, from the band masses, the Born charges and the vibrations at Γ, with the response to a field in r²SCAN", "program": "dft", "known_error": "In our tests on six simple semiconductors and halides, the electrons' coupling lay within 20% of the value that follows from measurements in five (listed by Devreese, arXiv:cond-mat/0004497) and was half of it in CuCl (whose measured phonon we took from memory), and holes, edges of d or f bands and compounds of Pb, Bi or Po weren't tested."}, "notes": ["Spin–orbit coupling is left out. Where an edge is made of the levels of Au or Se, other than s levels, it can change that carrier's mass severalfold, and the other values change with the mass.", "Masses are in electron masses, at the polar phonons' energy from each band edge, and α is the Fröhlich coupling. The model leaves out short-range forces, which can trap a carrier whatever its α.", "Here k is in the reciprocal vectors of the cell that is given.", "The remaining notes are on the crystal's structure and ground state.", "The gap in r²SCAN+rVV10 is typically 20 to 30% too narrow, by our tests.", "With spin–orbit coupling a gap in r²SCAN+rVV10 is usually too narrow, so it needn't be nearer the real one than the gap without."], "caution": "Some of these results are doubtful; see the notes after them.", "structure": {"cell": {"a": 6.282, "c": 5.144}, "sites": [["Cs", "1a", 0, 0, 0], ["Au", "3f", 0.5, 0, 0.5], ["Se", "2d", "1/3", "2/3", 0.1796]], "relaxed_in": "r²SCAN+rVV10", "starting_structure": "a measured one from the Crystallography Open Database"}, "values": {"electron_frohlich_coupling": null, "electron_polaron_binding_meV": null, "electron_polaron_mass_m_e": null, "hole_frohlich_coupling": null, "hole_polaron_binding_meV": null, "hole_polaron_mass_m_e": null, "mean_longitudinal_polar_phonon_meV": null}, "ground_state": {"method": "r²SCAN+rVV10", "program": "dft", "energy_above_hull_meV_per_atom": 0, "magnetic_order": "none"}, "notes_on_the_results": {"notes": ["A polar vibration is so soft that the coupling depends on small errors in the forces. The lowest polar one lies at 42 cm⁻¹, and its kinetic energy is 85% Cs and 12% Au. Adding (2.5 meV)² to the square of each vibration's energy changes the coupling by more than our limit of 8%.", "ε∞ is 6.09 and ε₀ is 8.11, and 1/ε∞ − 1/ε₀, as a mean over directions, is 0.0420. The longitudinal polar modes that screen most lie between 6 and 26 meV. One mean stands for them only roughly. Of all this, only ε∞ counts as a value.", "Electrons, at M: the conductivity mass is 0.32, and α uses ⟨√m⟩² = 0.33. Summed over the polar modes, α is 0.97, and with a mean phonon of 9 meV the length √(ħ/2mω) is 36.3 Å. The polaron is bound by 8.7 meV, and its mass is 0.39. Another valley at a point near k = (0, 0, 0.11), 0.08 eV further from the gap, is left out. None of these numbers for the electrons counts as a value, since they rest on that soft vibration.", "Holes, at A: the conductivity mass is 0.57, and α uses ⟨√m⟩² = 0.57, over 2 bands. Summed over the polar modes, α is 1.36, and with a mean phonon of 9 meV the length √(ħ/2mω) is 27.9 Å. The polaron is bound by 11.9 meV, and its mass is 0.74. By direction and band, the masses run from about 0.31 to 2.0 or more, so one mass stands for them only roughly. None of these numbers for the holes counts as a value, since they rest on that soft vibration."]}, "run_times": {"this_property": ["r²SCAN+rVV10 finite-difference Γ-point phonons with their ground state (6 atoms, 150 k-points): 26 s on 16 vCPUs (AMD EPYC).", "r²SCAN DFPT permittivity and Born charges with their ground state (6 atoms, 150 k-points, further k-points of its own for the field's response): 23 s on 16 vCPUs (AMD EPYC).", "r²SCAN+rVV10 single point with band energies, 5 runs (6 atoms, 80 k-points): from 6 s (bands at 6 k-points) to 11 s (bands at 56 k-points) on 4 vCPUs (AMD EPYC), summing to 44 s.", "Together these used 16 vCPU-minutes."]}}